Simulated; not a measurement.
{"series": "Ions by the loss of NH2 from SiHₙ(NH2), in the gas", "what_changes": "the number of H ligands, n", "about": "These values are gathered from the members' own records, and the series may have further members that aren't given here. A pair of members is compared in the methods that have both. The methods disagree on it if two put it in opposite orders, each by more than any stated margin, and it's otherwise too close to tell if one is within that margin. Signs are counted likewise. A percentage is null where the mean size is within the margin. Agreement between methods doesn't show that they're right.", "quantities": [{"quantity": "the threshold at 0 K of dissociative attachment, with the electron on what is lost, in eV", "methods_and_checks": ["A threshold is the least energy that an electron has to bring for the parts at rest, with no barrier or resonance calculated, and a negative one means that the step gives out energy. Single points in PySCF, in a triple-zeta basis with diffuse functions (quadruple zeta for CCSD(T)), on ωB97X-D3(BJ) structures, with a shared spin–orbit shift and, unless the value is vertical, zero-point energy. A member may never have been made. Each ion has the lowest form that any start reached. Other isomers weren't searched for, and may lie lower. Thresholds of attachment aren't checked against measurements."], "members": [{"member": "e⁻ + Si(NH2) → Si + NH2⁻", "ωB97M-V": 3.76, "PBE0-D3(BJ)": 3.8, "r²SCAN-D4": 3.76, "B2GP-PLYP-D3(BJ)": 3.69, "CCSD(T)": 3.62}, {"member": "e⁻ + SiH(NH2) → SiH + NH2⁻", "ωB97M-V": 3.91, "PBE0-D3(BJ)": 3.86, "r²SCAN-D4": 3.82, "B2GP-PLYP-D3(BJ)": 3.82, "CCSD(T)": 3.77}, {"member": "e⁻ + SiH2(NH2) → SiH2 + NH2⁻", "ωB97M-V": 2.68, "PBE0-D3(BJ)": 3.03, "r²SCAN-D4": 3.11, "B2GP-PLYP-D3(BJ)": 2.85, "CCSD(T)": 2.68}, {"member": "e⁻ + SiH3(NH2) → SiH3 + NH2⁻", "ωB97M-V": 3.73, "PBE0-D3(BJ)": 3.63, "r²SCAN-D4": 3.52, "B2GP-PLYP-D3(BJ)": 3.66, "CCSD(T)": 3.61}], "agreement": {"margin": 0.05, "all methods": {"on_each_member's_sign": {"agree": 4, "disagree": 0}, "on_each_pair's_order": {"agree": 5, "disagree": 0, "too_close_to_tell": 1}}, "PBE0-D3(BJ) against ωB97M-V": {"on_each_member's_sign": {"agree": 4, "disagree": 0}, "on_each_pair's_order": {"agree": 5, "disagree": 0, "too_close_to_tell": 1}, "mean_difference": 0.06, "mean_absolute_difference_as_percent_of_the_mean_size": 3.8, "mean_absolute_difference_in_changes_between_members_as_percent_of_their_mean_size": 38.7}, "r²SCAN-D4 against ωB97M-V": {"on_each_member's_sign": {"agree": 4, "disagree": 0}, "on_each_pair's_order": {"agree": 5, "disagree": 0, "too_close_to_tell": 1}, "mean_difference": 0.0325, "mean_absolute_difference_as_percent_of_the_mean_size": 5.2, "mean_absolute_difference_in_changes_between_members_as_percent_of_their_mean_size": 54.0}, "B2GP-PLYP-D3(BJ) against ωB97M-V": {"on_each_member's_sign": {"agree": 4, "disagree": 0}, "on_each_pair's_order": {"agree": 5, "disagree": 0, "too_close_to_tell": 1}, "mean_difference": -0.015, "mean_absolute_difference_as_percent_of_the_mean_size": 2.8, "mean_absolute_difference_in_changes_between_members_as_percent_of_their_mean_size": 21.0}, "CCSD(T) against ωB97M-V": {"on_each_member's_sign": {"agree": 4, "disagree": 0}, "on_each_pair's_order": {"agree": 5, "disagree": 0, "too_close_to_tell": 1}, "mean_difference": -0.1, "mean_absolute_difference_as_percent_of_the_mean_size": 2.8, "mean_absolute_difference_in_changes_between_members_as_percent_of_their_mean_size": 11.8}}}, {"quantity": "the threshold at 0 K of dissociative ionisation, in eV", "methods_and_checks": ["A threshold is the least energy that an electron has to bring for the parts at rest, with no barrier or resonance calculated, and a negative one means that the step gives out energy. Single points in PySCF, in a triple-zeta basis with diffuse functions (quadruple zeta for CCSD(T)), on ωB97X-D3(BJ) structures, with a shared spin–orbit shift and, unless the value is vertical, zero-point energy. A member may never have been made. Each ion has the lowest form that any start reached. Other isomers weren't searched for, and may lie lower. The check that follows covers only the members that are marked as within it. On 16 measured thresholds of dissociative ionisation (of halomethanes, three hydrides and three carbonyls), ωB97M-V is off by a mean of 0.25 eV (2.1%), which passes the limit of 3% that was set beforehand, as do its trends."], "members": [{"member": "e⁻ + Si(NH2) → Si⁺ + NH2 + 2 e⁻", "ωB97M-V": 12.33, "PBE0-D3(BJ)": 12.53, "r²SCAN-D4": 12.59, "B2GP-PLYP-D3(BJ)": 12.34, "CCSD(T)": 12.45}, {"member": "e⁻ + SiH(NH2) → SiH⁺ + NH2 + 2 e⁻", "ωB97M-V": 12.31, "PBE0-D3(BJ)": 12.48, "r²SCAN-D4": 12.55, "B2GP-PLYP-D3(BJ)": 12.33, "CCSD(T)": 12.41}, {"member": "e⁻ + SiH2(NH2) → SiH2⁺ + NH2 + 2 e⁻", "ωB97M-V": 12.4, "PBE0-D3(BJ)": 12.5, "r²SCAN-D4": 12.51, "B2GP-PLYP-D3(BJ)": 12.39, "CCSD(T)": 12.51}, {"member": "e⁻ + SiH3(NH2) → SiH3⁺ + NH2 + 2 e⁻", "ωB97M-V": 12.37, "PBE0-D3(BJ)": 12.4, "r²SCAN-D4": 12.39, "B2GP-PLYP-D3(BJ)": 12.32, "CCSD(T)": 12.43}], "agreement": {"margin": 0.05, "all methods": {"on_each_member's_sign": {"agree": 4, "disagree": 0}, "on_each_pair's_order": {"agree": 0, "disagree": 2, "too_close_to_tell": 4}}, "PBE0-D3(BJ) against ωB97M-V": {"on_each_member's_sign": {"agree": 4, "disagree": 0}, "on_each_pair's_order": {"agree": 0, "disagree": 1, "too_close_to_tell": 5}, "mean_difference": 0.125, "mean_absolute_difference_as_percent_of_the_mean_size": 1.0, "mean_absolute_difference_in_changes_between_members_as_percent_of_their_mean_size": 187.1}, "r²SCAN-D4 against ωB97M-V": {"on_each_member's_sign": {"agree": 4, "disagree": 0}, "on_each_pair's_order": {"agree": 0, "disagree": 2, "too_close_to_tell": 4}, "mean_difference": 0.158, "mean_absolute_difference_as_percent_of_the_mean_size": 1.3, "mean_absolute_difference_in_changes_between_members_as_percent_of_their_mean_size": 274.2}, "B2GP-PLYP-D3(BJ) against ωB97M-V": {"on_each_member's_sign": {"agree": 4, "disagree": 0}, "on_each_pair's_order": {"agree": 1, "disagree": 0, "too_close_to_tell": 5}, "mean_difference": -0.0075, "mean_absolute_difference_as_percent_of_the_mean_size": 0.2, "mean_absolute_difference_in_changes_between_members_as_percent_of_their_mean_size": 74.2}, "CCSD(T) against ωB97M-V": {"on_each_member's_sign": {"agree": 4, "disagree": 0}, "on_each_pair's_order": {"agree": 2, "disagree": 0, "too_close_to_tell": 4}, "mean_difference": 0.0975, "mean_absolute_difference_as_percent_of_the_mean_size": 0.8, "mean_absolute_difference_in_changes_between_members_as_percent_of_their_mean_size": 61.3}}}, {"quantity": "the threshold at 0 K of dissociative attachment, with the electron on what remains, in eV", "methods_and_checks": ["A threshold is the least energy that an electron has to bring for the parts at rest, with no barrier or resonance calculated, and a negative one means that the step gives out energy. Single points in PySCF, in a triple-zeta basis with diffuse functions (quadruple zeta for CCSD(T)), on ωB97X-D3(BJ) structures, with a shared spin–orbit shift and, unless the value is vertical, zero-point energy. A member may never have been made. Each ion has the lowest form that any start reached. Other isomers weren't searched for, and may lie lower. Thresholds of attachment aren't checked against measurements."], "members": [{"member": "e⁻ + Si(NH2) → Si⁻ + NH2", "ωB97M-V": 3.15, "PBE0-D3(BJ)": 2.9, "r²SCAN-D4": 2.77, "B2GP-PLYP-D3(BJ)": 3.09, "CCSD(T)": 2.94}, {"member": "e⁻ + SiH(NH2) → SiH⁻ + NH2", "ωB97M-V": 3.45, "PBE0-D3(BJ)": 3.06, "r²SCAN-D4": 2.89, "B2GP-PLYP-D3(BJ)": 3.32, "CCSD(T)": 3.25}, {"member": "e⁻ + SiH2(NH2) → SiH2⁻ + NH2", "ωB97M-V": 2.37, "PBE0-D3(BJ)": 2.33, "r²SCAN-D4": 2.26, "B2GP-PLYP-D3(BJ)": 2.47, "CCSD(T)": 2.34}, {"member": "e⁻ + SiH3(NH2) → SiH3⁻ + NH2", "ωB97M-V": 2.95, "PBE0-D3(BJ)": 2.86, "r²SCAN-D4": 2.78, "B2GP-PLYP-D3(BJ)": 3.06, "CCSD(T)": 2.96}], "agreement": {"margin": 0.05, "all methods": {"on_each_member's_sign": {"agree": 4, "disagree": 0}, "on_each_pair's_order": {"agree": 5, "disagree": 0, "too_close_to_tell": 1}}, "PBE0-D3(BJ) against ωB97M-V": {"on_each_member's_sign": {"agree": 4, "disagree": 0}, "on_each_pair's_order": {"agree": 5, "disagree": 0, "too_close_to_tell": 1}, "mean_difference": -0.193, "mean_absolute_difference_as_percent_of_the_mean_size": 6.5, "mean_absolute_difference_in_changes_between_members_as_percent_of_their_mean_size": 35.2}, "r²SCAN-D4 against ωB97M-V": {"on_each_member's_sign": {"agree": 4, "disagree": 0}, "on_each_pair's_order": {"agree": 5, "disagree": 0, "too_close_to_tell": 1}, "mean_difference": -0.305, "mean_absolute_difference_as_percent_of_the_mean_size": 10.2, "mean_absolute_difference_in_changes_between_members_as_percent_of_their_mean_size": 45.3}, "B2GP-PLYP-D3(BJ) against ωB97M-V": {"on_each_member's_sign": {"agree": 4, "disagree": 0}, "on_each_pair's_order": {"agree": 5, "disagree": 0, "too_close_to_tell": 1}, "mean_difference": 0.005, "mean_absolute_difference_as_percent_of_the_mean_size": 3.4, "mean_absolute_difference_in_changes_between_members_as_percent_of_their_mean_size": 25.6}, "CCSD(T) against ωB97M-V": {"on_each_member's_sign": {"agree": 4, "disagree": 0}, "on_each_pair's_order": {"agree": 5, "disagree": 0, "too_close_to_tell": 1}, "mean_difference": -0.108, "mean_absolute_difference_as_percent_of_the_mean_size": 3.8, "mean_absolute_difference_in_changes_between_members_as_percent_of_their_mean_size": 24.1}}}]}